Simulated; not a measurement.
{"formula": "BaCaVF6", "space_group": "P-31c", "property": "lattice thermal conductivity", "of": {"temperature_K": 300}, "method": {"name": "harmonic phonons by finite displacements in r²SCAN+U", "program": "Our DFT code for the forces and phonopy 4.13 for the interpolation, with our own scripts for the force constants and sums", "known_error": "In our tests of r²SCAN, 11 of 136 crystals with a measured structure had an imaginary mode, and in 7 crystals whose lowest mode was at 20i to 73i cm⁻¹, VASP's lay within 9 cm⁻¹ of it."}, "notes": ["The remaining notes are on the crystal's structure and ground state.", "In our tests on five chlorides and bromides, the gap in r²SCAN with a U was up to 1.5 eV too narrow. We have tested no fluoride, whose gap may be several eV too narrow.", "r²SCAN+U can choose the wrong magnetic order, or give one to a crystal that really has none."], "caution": "Some of these results are doubtful; see the notes after them.", "values": {"conductivity_W_per_m_K": null}, "structure": {"cell": {"a": 5.714, "c": 11.057}, "sites": [["Ba", "2b", 0, 0, 0], ["Ca", "2c", "1/3", "2/3", 0.25], ["V", "2d", "2/3", "1/3", 0.25], ["F", "12i", 0.0205, 0.3722, 0.6445]], "relaxed_in": "r²SCAN+U (U = 1 eV on V)", "starting_structure": "a calculated one from the Alexandria database"}, "ground_state": {"method": "r²SCAN+U", "program": "our DFT code", "energy_above_hull_meV_per_atom": 70, "magnetic_order": "ferromagnetic", "kind_of_order_is_decided_in_this_method": false}, "notes_on_the_results": {"notes": ["No conductivity was calculated, since the Boltzmann equation needs every phonon to be real.", "There are imaginary modes at 1 of the 4 wavevectors that were calculated. The lowest calculated mode is 21i cm⁻¹ at M. It has 53% of its kinetic energy on Ba, 32% on F and 10% on Ca, and moves the atoms mostly perpendicular to c. So the crystal would probably distort at 0 K, unless zero-point motion prevents it. Heat can make such a structure stable, which harmonic phonons can't show.", "The remaining notes are on the crystal's structure and ground state.", "The magnetic order is undecided, since the lowest states are too close to rank with confidence.", "The gap depends on the order: in r²SCAN+U and on the same k-points, another state, with opposed spins and no net moment, has a gap that is 0.10 eV wider."]}, "run_times": {"this_property": ["Our DFT code, r²SCAN+U single point (18 atoms, 96 k-points, spin-polarised): 29 s on 4 vCPUs (AMD EPYC).", "Our DFT code, r²SCAN+U single point, 47 runs (spin-polarised): from 25 s (18 atoms, 96 k-points) to 81 s (36 atoms, 48 k-points) on 16 vCPUs (AMD EPYC), summing to 46 min.", "Our DFT code, PBEsol+U single point, 2 runs (18 atoms, spin-polarised): 12 s (32 k-points) and 25 s (196 k-points) on 4 vCPUs (AMD EPYC).", "Our DFT code, PBEsol+U relaxation (18 atoms, 32 k-points, spin-polarised, 5 steps): 17 s on 4 vCPUs (AMD EPYC).", "Our DFT code, PBEsol+U single point with band energies, 2 runs (18 atoms, 196 k-points, spin-polarised): 12 s (bands at 9 k-points) and 13 s (bands at 36 k-points) on 16 vCPUs (AMD EPYC).", "Our DFT code, PBEsol+U DFPT permittivity and Born charges with their ground state (18 atoms, 75 k-points, further k-points of its own for the field's response, spin-polarised): 39 s on 16 vCPUs (AMD EPYC).", "phonopy, phonon spectrum and thermal properties from given force constants (18 atoms): 11 s on 4 vCPUs (Intel Xeon).", "phonopy, phonon density of states from given force constants (18 atoms): 5 s on 4 vCPUs (Intel Xeon).", "Together these used 13 vCPU-hours."]}}